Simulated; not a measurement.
{"formula": "CeCu2Si2", "space_group": "I4/mmm", "property": "the elastic constants, and the bulk, shear and Young's moduli", "method": {"name": "small strains, starting from the crystal as relaxed in r²SCAN+D3", "program": "our DFT code", "run_in": "r²SCAN+D3", "as_run": ["Our DFT code strained the relaxed crystal, in r²SCAN+D3."], "in_general": "The cell is strained slightly along each independent direction, its atoms are relaxed, and the elastic constants are read from the stresses, in the ground state's own method and magnetic order. The moduli are Hill's means for a dense polycrystal at 0 K. They say how a perfect crystal gives at first, and nothing of when it yields or breaks. Our DFT code, VASP or ABINIT gives the forces and stresses, and our own scripts fit the constants to them. Outside our DFT code they also relax the atoms, and they correct VASP's stress for its cutoff."}, "notes": ["Our DFT code strained the relaxed crystal, in r²SCAN+D3."], "structure": {"cell": {"a": 4.036, "c": 9.864}, "sites": [["Ce", "2a", 0, 0, 0], ["Cu", "4d", 0, 0.5, 0.25], ["Si", "4e", 0, 0, 0.379]], "relaxed_in": "r²SCAN+D3", "starting_structure": "a measured one from the Crystallography Open Database"}, "values": {"bulk_modulus_in_GPa": 119, "shear_modulus_in_GPa": 82, "Young's_modulus_in_GPa": 200}, "notes_on_the_results": {"notes": ["Elastic constants in GPa (atoms relaxed under strains of about 2%, x along a and y in the plane of a and b, averaged over magnetic domains): C₁₁ = 226, C₁₂ = 50.1, C₁₃ = 79.0, C₃₃ = 206, C₄₄ = 96.3, C₆₆ = 72.6.", "A polycrystal, by Hill's mean: bulk modulus 119 GPa, shear modulus 81.8 GPa, Young's modulus 200 GPa, Poisson's ratio 0.22."]}, "run_times": {"this_calculation": ["Our DFT code, r²SCAN+D3 relaxation in a fixed cell for the elastic constants, 9 runs (10 atoms, 13×13×13 k-mesh, spin-polarised): from 5.9 min (3 steps) to 23 min (4 steps) on 16 vCPUs (AMD EPYC), summing to 2.1 h."]}}